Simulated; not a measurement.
{"formula": "Fe2(SeO3)3", "space_group": "P6_3/m", "property": "phonon spectrum", "method": {"name": "harmonic phonons by finite displacements in r²SCAN+U", "program": "The DFT code for the forces and phonopy 4.13 for the interpolation, with our own scripts for the force constants and sums", "known_error": "In our tests of r²SCAN on magnetic insulators, mostly with a U, the highest optical frequency at Γ, without any longitudinal shift, was typically 1% from the measured one and at worst 35% (17 crystals), and the entropy, which lacks the spins' part, up to 22% too low (4)."}, "notes": ["The force constants are from frozen waves at 4 distinct wavevectors, on a superlattice that is at least 14 Å across.", "The LO–TO splitting is from Born charges and ε∞ found by perturbation theory with PBEsol+U, on the crystal as relaxed in PBEsol+U, with a U of 3.5 eV on Fe, so the longitudinal modes and the highest frequency are less sure than the rest.", "The sums over the modes are given whether or not the crystal survives to each temperature, and leave out anharmonicity, thermal expansion and the spins' part.", "An instability between the calculated wavevectors could be missed, as could a weak one to a uniform strain.", "The Debye temperature is that of a Debye spectrum with the same mean frequency, and can lie far from the usual one, which rests on the sound waves.", "The dispersion's lines are in the reciprocal axes of the conventional cell, and run from Γ up to the wave that doubles the primitive cell. A point with * is interpolated, which is least sure for the lowest branches, and can make a real mode imaginary. At ζ = 0 the longitudinal modes have their shift for that direction.", "The remaining notes are on the crystal's structure and ground state.", "In our tests on oxides, the gap in r²SCAN with a U missed measured ones by 0.5 eV on average, and was about as often too wide as too narrow.", "r²SCAN+U can choose the wrong magnetic order, or give one to a crystal that really has none."], "structure": {"cell": {"a": 7.942, "c": 7.371}, "sites": [["Fe", "4f", "1/3", "2/3", 0.0467], ["Se", "6h", 0.3056, 0.0331, 0.25], ["O", "6h", 0.1203, 0.5221, 0.25], ["O", "12i", 0.1781, 0.7599, 0.5706]], "relaxed_in": "r²SCAN+U (U = 2.5 eV on Fe)", "starting_structure": "a measured one from the Crystallography Open Database"}, "values": {"has_imaginary_modes": false, "highest_frequency_cm-1": 914, "optical_frequencies_at_gamma_cm-1": [75, 86, 86, 98, 98, 99, 99, 106, 106, 110, 121, 121, 129, 149, 151, 151, 168, 173, 173, 195, 199, 199, 201, 201, 218, 218, 222, 226, 226, 227, 227, 233, 235, 311, 311, 320, 321, 324, 324, 334, 334, 339, 346, 346, 350, 352, 352, 357, 364, 364, 372, 407, 407, 415, 426, 426, 429, 429, 433, 433, 436, 450, 463, 631, 631, 655, 655, 681, 726, 726, 734, 734, 766, 807, 834, 853, 853, 861, 861, 881, 914], "frequencies_at_zone_boundary_cm-1": {"M": [29, 45, 56, 64, 77, 83, 86, 91, 102, 102, 105, 109, 111, 116, 122, 126, 146, 148, 155, 163, 167, 170, 183, 188, 194, 196, 210, 221, 226, 227, 233, 233, 235, 239, 239, 242, 314, 319, 322, 323, 329, 330, 330, 332, 333, 338, 339, 343, 348, 353, 355, 368, 379, 380, 406, 408, 411, 429, 432, 435, 436, 436, 445, 448, 454, 458, 630, 639, 653, 662, 724, 726, 735, 738, 742, 754, 815, 824, 858, 860, 870, 877, 899, 903], "A": [53, 53, 53, 53, 98, 98, 98, 98, 106, 106, 106, 106, 113, 113, 122, 122, 136, 136, 164, 164, 169, 169, 169, 169, 214, 214, 214, 214, 227, 227, 227, 227, 231, 231, 267, 267, 316, 316, 316, 316, 316, 316, 336, 336, 336, 336, 342, 342, 360, 360, 360, 360, 364, 364, 412, 412, 412, 412, 433, 433, 433, 433, 450, 450, 467, 467, 641, 641, 641, 641, 720, 720, 731, 731, 731, 731, 858, 858, 858, 858, 863, 863, 913, 913], "L": [61, 61, 67, 67, 85, 85, 86, 86, 106, 106, 112, 112, 118, 118, 129, 129, 135, 135, 158, 158, 165, 165, 176, 176, 206, 206, 214, 214, 225, 225, 231, 231, 236, 236, 250, 250, 310, 310, 321, 321, 322, 322, 328, 328, 331, 331, 345, 345, 352, 352, 365, 365, 373, 373, 412, 412, 417, 417, 432, 432, 439, 439, 448, 448, 470, 470, 641, 641, 660, 660, 693, 693, 732, 732, 735, 735, 847, 847, 866, 866, 878, 878, 892, 892]}, "dispersion_cm-1": {"(ζ, 0, 0)": {"ζ = 0": [0, 0, 0, 75, 85, 85, 98, 98, 99, 99, 106, 106, 110, 121, 121, 129, 149, 151, 151, 168, 173, 177, 195, 199, 199, 201, 201, 218, 218, 222, 226, 227, 227, 233, 235, 260, 311, 320, 321, 324, 324, 324, 334, 334, 339, 346, 346, 350, 352, 353, 357, 364, 364, 372, 407, 407, 415, 426, 429, 429, 433, 433, 436, 451, 458, 463, 631, 631, 655, 681, 723, 726, 726, 734, 734, 766, 807, 834, 853, 861, 861, 881, 888, 914], "ζ = 1/4*": [13, 28, 31, 71, 84, 87, 91, 95, 96, 101, 106, 109, 114, 118, 121, 130, 147, 149, 153, 166, 167, 173, 189, 192, 195, 199, 205, 220, 226, 226, 228, 229, 231, 234, 236, 253, 312, 318, 322, 322, 325, 330, 331, 333, 337, 343, 344, 346, 347, 351, 355, 368, 374, 376, 407, 407, 413, 429, 430, 431, 435, 436, 439, 450, 457, 460, 630, 633, 656, 670, 725, 726, 732, 735, 737, 762, 810, 830, 855, 861, 865, 878, 893, 910], "ζ = 1/2": [29, 45, 56, 64, 77, 83, 86, 91, 102, 102, 105, 109, 111, 116, 122, 126, 146, 148, 155, 163, 167, 170, 183, 188, 194, 196, 210, 221, 226, 227, 233, 233, 235, 239, 239, 242, 314, 319, 322, 323, 329, 330, 330, 332, 333, 338, 339, 343, 348, 353, 355, 368, 379, 380, 406, 408, 411, 429, 432, 435, 436, 436, 445, 448, 454, 458, 630, 639, 653, 662, 724, 726, 735, 738, 742, 754, 815, 824, 858, 860, 870, 877, 899, 903]}, "(ζ, ζ, 0)": {"ζ = 0": [0, 0, 0, 75, 85, 85, 98, 98, 99, 99, 106, 106, 110, 121, 121, 129, 149, 151, 151, 168, 173, 177, 195, 199, 199, 201, 201, 218, 218, 222, 226, 227, 227, 233, 235, 260, 311, 320, 321, 324, 324, 324, 334, 334, 339, 346, 346, 350, 352, 353, 357, 364, 364, 372, 407, 407, 415, 426, 429, 429, 433, 433, 436, 451, 458, 463, 631, 631, 655, 681, 723, 726, 726, 734, 734, 766, 807, 834, 853, 861, 861, 881, 888, 914], "ζ = 1/3*": [10, 56, 56, 66, 66, 78, 95, 99, 100, 100, 108, 108, 108, 119, 119, 121, 148, 148, 154, 161, 174, 174, 177, 177, 196, 196, 209, 225, 227, 231, 231, 232, 237, 237, 242, 242, 315, 320, 323, 325, 325, 330, 330, 333, 333, 342, 342, 342, 345, 345, 353, 376, 376, 379, 406, 410, 410, 429, 434, 434, 435, 446, 446, 451, 451, 452, 631, 644, 644, 665, 723, 730, 730, 741, 747, 747, 820, 820, 858, 858, 870, 881, 899, 899], "ζ = 1/2": [29, 45, 56, 64, 77, 83, 86, 91, 102, 102, 105, 109, 111, 116, 122, 126, 146, 148, 155, 163, 167, 170, 183, 188, 194, 196, 210, 221, 226, 227, 233, 233, 235, 239, 239, 242, 314, 319, 322, 323, 329, 330, 330, 332, 333, 338, 339, 343, 348, 353, 355, 368, 379, 380, 406, 408, 411, 429, 432, 435, 436, 436, 445, 448, 454, 458, 630, 639, 653, 662, 724, 726, 735, 738, 742, 754, 815, 824, 858, 860, 870, 877, 899, 903]}, "(0, 0, ζ)": {"ζ = 0": [0, 0, 0, 75, 85, 85, 98, 98, 99, 99, 106, 106, 110, 121, 121, 129, 149, 151, 151, 168, 173, 173, 199, 199, 201, 201, 209, 218, 218, 222, 226, 226, 227, 227, 235, 261, 311, 311, 320, 321, 324, 324, 334, 334, 339, 346, 346, 350, 352, 352, 357, 364, 364, 372, 407, 407, 426, 426, 429, 429, 433, 433, 436, 451, 463, 483, 631, 631, 655, 655, 681, 726, 726, 734, 734, 766, 834, 853, 853, 861, 861, 881, 902, 914], "ζ = 1/4*": [26, 26, 59, 76, 76, 96, 96, 97, 99, 99, 105, 105, 114, 115, 115, 127, 150, 159, 159, 162, 168, 172, 172, 181, 206, 206, 216, 216, 223, 227, 227, 228, 228, 233, 246, 271, 308, 312, 312, 321, 321, 332, 332, 333, 334, 344, 344, 348, 355, 355, 359, 362, 362, 370, 408, 408, 420, 420, 432, 432, 433, 433, 439, 456, 460, 478, 633, 633, 650, 650, 692, 728, 728, 734, 734, 751, 845, 855, 855, 860, 860, 876, 906, 914], "ζ = 1/2": [53, 53, 53, 53, 98, 98, 98, 98, 106, 106, 106, 106, 113, 113, 122, 122, 136, 136, 164, 164, 169, 169, 169, 169, 214, 214, 214, 214, 227, 227, 227, 227, 231, 231, 267, 267, 316, 316, 316, 316, 316, 316, 336, 336, 336, 336, 342, 342, 360, 360, 360, 360, 364, 364, 412, 412, 412, 412, 433, 433, 433, 433, 450, 450, 467, 467, 641, 641, 641, 641, 720, 720, 731, 731, 731, 731, 858, 858, 858, 858, 863, 863, 913, 913]}}, "density_of_states": {"bin_width_cm-1": 50, "percent_of_modes": [2, 9, 10, 9, 13, 1, 15, 6, 11, 3, 0, 0, 3, 3, 6, 0, 2, 6, 1]}, "mean_frequency_cm-1": 366, "mean_frequency_by_element_cm-1": {"Fe": 243, "Se": 263, "O": 427}, "debye_temperature_of_the_mean_frequency_K": 701, "widest_gap_cm-1": 147, "branch_groups": [{"branches": 36, "range_cm-1": [0, 273], "kinetic_energy_percent": {"O": 49, "Se": 32, "Fe": 18}}, {"branches": 18, "range_cm-1": [307, 380], "kinetic_energy_percent": {"O": 58, "Fe": 26, "Se": 16}}, {"branches": 12, "range_cm-1": [406, 483], "kinetic_energy_percent": {"O": 86}}, {"branches": 10, "range_cm-1": [630, 766], "kinetic_energy_percent": {"O": 84, "Se": 15}}, {"branches": 6, "range_cm-1": [807, 881], "kinetic_energy_percent": {"O": 90}}, {"branches": 2, "range_cm-1": [888, 914], "kinetic_energy_percent": {"O": 89, "Se": 10}}], "zero_point_energy_meV_per_atom": 68.0, "vibrational_free_energy_meV_per_atom": {"50 K": 68, "100 K": 66, "200 K": 55, "298 K": 37, "600 K": -53, "1000 K": -228}, "vibrational_entropy_J_per_K_mol_atoms": {"50 K": 1.9, "100 K": 5.9, "200 K": 14.1, "298 K": 20.9, "600 K": 35.7, "1000 K": 47.8}, "isochoric_heat_capacity_J_per_K_mol_atoms": {"50 K": 3.5, "100 K": 8.5, "200 K": 15.3, "298 K": 18.9, "600 K": 22.9, "1000 K": 24.2}, "isochoric_specific_heat_at_298_K_J_per_g_K": 0.536, "mean_on_site_force_constant_N_per_m": {"Fe": 246, "Se": 542, "O": 231}, "rms_displacement_along_one_axis_at_298_K_Å": {"Fe": 0.123, "Se": 0.116, "O": 0.137}, "rms_displacement_along_one_axis_at_0_K_Å": {"Fe": 0.044, "Se": 0.04, "O": 0.064}, "rms_displacement_by_axis_at_298_K_Å": {"Fe": {"c": 0.08, "perpendicular to c": 0.139}, "Se": {"c": 0.091, "perpendicular to c": 0.127}, "O": {"c": 0.111, "perpendicular to c": 0.149}}}, "measured": ["Measured on Fe2(SeO3)3 (phase not stated): standard entropy 272.4 J/(mol K) (298 K).", "Measured on Fe2(SeO3)3 (phase not stated): standard entropy 272.4 J/(mol K), or 19.46 J/(K·mol of atoms) (298 K)."], "ground_state": {"method": "r²SCAN+U", "program": "dft", "energy_above_hull_meV_per_atom": 0, "magnetic_order": "antiferromagnetic"}, "notes_on_the_results": {"notes": ["The optical frequencies at Γ are without the shift of the longitudinal modes, which takes none above the highest.", "The zone's boundary is listed only where a wave doubles the cell. The softest mode there has 46% of its kinetic energy on Se, 28% on O and 26% on Fe, and moves the atoms mostly perpendicular to c.", "The forces are those of its calculated antiferromagnetic order at 0 K."]}, "run_times": {"this_property": ["r²SCAN+U single point, 70 runs (spin-polarised): from 18 s (28 atoms, 48 k-points) to 1.9 min (56 atoms, 24 k-points) on 16 vCPUs (AMD EPYC), summing to 74 min.", "PBEsol+U single point (28 atoms, 3×3×3 k-mesh, spin-polarised): 19 s on 4 vCPUs (AMD EPYC).", "PBEsol+U single point (28 atoms, 5×5×5 k-mesh, spin-polarised): 20 s on 16 vCPUs (AMD EPYC).", "PBEsol+U relaxation (28 atoms, 3×3×3 k-mesh, spin-polarised, 6 steps): 15 s on 16 vCPUs (AMD EPYC).", "PBEsol+U single point with band energies, 4 runs (28 atoms, 5×5×5 k-mesh, spin-polarised): from 23 s (bands at 21 k-points) to 45 s (bands at 59 k-points) on 16 vCPUs (AMD EPYC), summing to 2.1 min.", "PBEsol+U DFPT permittivity and Born charges with their ground state (28 atoms, 4×4×4 k-mesh, 4×4×4 k-mesh for the field's response in a reduced basis, spin-polarised): 8.4 min on 32 vCPUs (AMD EPYC).", "phonopy, phonon spectrum and thermal properties from given force constants (28 atoms): 8 s on 4 vCPUs (AMD EPYC).", "phonopy, phonon density of states from given force constants (28 atoms): 4 s on 4 vCPUs (AMD EPYC).", "phonopy, phonon dispersion from given force constants (28 atoms): 2 s on 4 vCPUs (AMD EPYC).", "Together these used 25 vCPU-hours."]}}